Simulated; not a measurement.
{"formula": "Sr5SnGe2", "space_group": "I4/mcm", "property": "optical response and colour of a metal", "method": {"name": "r²SCAN", "program": "dft", "known_error": "In our tests on 21 metals, its reflectance near 633 nm missed the measured one by 4 percentage points in the median, but by 19 to 28 in copper, TiN and AuAl₂, and in an earlier test by 38 in VN."}, "notes": ["The spectrum is that of independent particles, without local fields or spin–orbit coupling. The free electrons' damping isn't calculated, but taken as 0.1 eV. The transitions between bands are smeared by 0.1 eV, and their lifetimes, which would smooth peaks and dips, are left out.", "A reflectance is a flat surface's at normal incidence, and the colour is that of its mirror reflection in daylight. They and ε are means over polarisations. The film is free-standing and has that mean ε, and the sunlight is AM1.5G. The sphere is far smaller than the wavelength, and a value for a range is a mean over photon energy. The dip is the lowest clear local minimum from 390 to 750 nm, and its place is only rough."], "caution": "Some of these results are doubtful; see the notes after them.", "values": {"unscreened_plasma_energy_of_free_electrons_eV": null, "polarisation_of_plasmon_and_onset": "none, as they are those of the mean ε", "lowest_plasmon_eV": null, "interband_onset_eV": null, "reflectance_percent": {"450 nm": 51, "550 nm": 47, "633 nm": 43, "650 nm": 42}, "permittivity_at_633_nm": {"ε1": 17, "ε2": 13}, "dip_in_reflectance": {"wavelength_nm": 720, "reflectance_percent": 37}, "interband_ε2": {"0.5 eV": 2.0, "0.75 eV": 6.1, "1 eV": 7.4, "1.25 eV": 7.1, "1.5 eV": 11, "2 eV": 15, "3 eV": 11, "5 eV": 5.1}, "colour_CIELAB": {"L*": 74, "a*": -2, "b*": -4, "C*": 5}, "sunlight_absorbed_by_an_opaque_piece_percent": 58, "daylight_through_a_10_nm_film_percent": 24, "width_of_hyperbolic_range_eV": 0.0, "absorption_of_a_small_sphere_in_water_um2_per_um3": {"400 to 700 nm": 14, "700 to 1350 nm": 3.4}, "mean_interband_ε2_from_800_to_2500_nm": 6.8}, "structure": {"cell": {"a": 8.287, "c": 16.063}, "sites": [["Sr", "4c", 0, 0, 0], ["Sr", "16l", 0.1784, 0.6784, 0.1354], ["Sn", "4a", 0, 0, 0.25], ["Ge", "8h", 0.387, 0.887, 0]], "relaxed_in": "r²SCAN", "starting_structure": "a calculated one from the Alexandria database"}, "ground_state": {"method": "r²SCAN", "program": "dft", "energy_above_hull_meV_per_atom": 0, "magnetic_order": "none"}, "notes_on_the_results": {"notes": ["In this method it is a semimetal, whose few free carriers depend on how the Fermi level is smeared. Their plasma energy comes out about 0.6 eV (0.7 across c and 0.4 along c), which is too rough to count as a value, and the plasmon gets none either.", "Up to 8 eV, the mean ε₂ of the transitions between bands has a local peak of 20 at 2.4 eV. It is already over 1 at 0.3 eV, the lowest energy that is looked at, so no onset is given.", "At 633 nm, depending on the polarisation, it reflects 41% across c and 48% along c, a contrast of 6 points by the unrounded values.", "The absorption of a small sphere of it in water has no strong, clear peak between 0.5 and 5 eV, but rises to 90 μm² per μm³ by 5 eV. The sphere's plasmon needs ε₁ near −3.5 and a small ε₂.", "From 4.44 eV to 4.75 eV, ε₁ is negative for one polarisation and positive for another. But to count as hyperbolic it has to be larger in size than ε₂ in both, and no such range is 0.05 eV wide. Within that stretch it comes nearest at 4.56 eV, where ε is −0.86 + 6.0i across c and 0.39 + 4.7i along c.", "The remaining notes are on the crystal's structure and ground state.", "The ground state's bands, in r²SCAN, touch or overlap only slightly, and that functional can close a real gap."]}, "run_times": {"this_property": ["r²SCAN single point with independent-particle optics (16 atoms, 147 k-points, 289 bands, k·p interpolation between the k-points): 4.2 min on 4 vCPUs (AMD EPYC)."]}}